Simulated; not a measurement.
{"material": "amorphous Sn₀.₆Hf₀.₄O₂ on Si", "family": "amorphous insulators on silicon, germanium and other cubic channels", "design": {"channel": "Si", "host": "Sn", "guest": "Hf", "share": 0.4, "nitrogen": 0}, "what": "one periodic stack of amorphous Sn₀.₆Hf₀.₄O₂ and Si(001), with two interfaces", "formula": "Hf16Sn24O96Si88", "method": "A stack is periodic, with two abrupt interfaces on Si(001), and has no native oxide, interlayer, hydrogen or fixed charge. The insulator has just enough extra anions to take the electrons of the faces' cut bonds. The insulator was melted and quenched between the faces by the learned potential PET-MAD, with every mass set to 25 u, under restraints that keep the channel whole, its back bonds free of anions, the anions apart and the film unpolarised. Then r²SCAN relaxed it for up to about eight steps at one k-point, with the channel's inner planes held, and lined up the two sides by the potentials at their atoms. The insulator's edges are medians over 6 cells of the glass alone, which PET-MAD quenched and r²SCAN relaxed. They are from PBE0 with 1/ε∞ of exact exchange, in one snapshot of PET-MAD's zero-point and 300 K vibrations. The channel's edges are HSE06's at r²SCAN's lattice, with the valence edge raised as spin–orbit coupling raises r²SCAN's. The code is our DFT code, but for the channel's lattice and spin–orbit shift and the glass's ε∞, which are VASP's.", "check_against_measurements": {"summary": "This method failed its check, against internal photoemission from one group on 12 channels and photoemission from seven groups on silicon. Between channels, a change in the insulator's conduction edge over the channel's valence edge was 0.68 eV off (root mean square), where 0.5 was allowed and predicting no change gives 0.70. A change of insulator was 0.69 eV off for electrons, against 0.64, and 0.87 for holes, against 0.92. Without silica, both were about twice as far off as predicting no change. Against internal photoemission, the conduction edges of insulators other than silica lay 0.5 eV too low on silicon, on average, and 0.5 eV too high on germanium. Barriers for holes were 0.7 eV too high on average, and Al₂O₃'s and HfO₂'s on silicon 0.9 to 2.3 eV too high. Nine of the alloy channels weren't compared, SiGe among them. The channel's gap, which the barrier for electrons subtracts, is unchecked, as are the density, the permittivity and the bonds.", "properties": {}}, "caveats": ["The potential feels no long-range field, and it sets where the ions near the interface end up, and so the interface's dipole. Melting eight pairs again in r²SCAN moved their mean barriers by up to 0.7 eV, and the standard errors leave that out.", "A stack has a gap if r²SCAN gives it over 0.3 eV at its one k-point. The others are averaged in, and the mean is unsound if they are the majority.", "By our own rule, a cell is partly crystallised if its cations' strongest Bragg peak is over half a perfect crystal's. Glassy ones have 0.15 to 0.4 of it, and some lie between.", "The hybrid's gaps of these glasses can miss those of real films by about 2 eV either way. Silica's is 9.9 eV against a measured 8.9 (Afanas'ev and Stesmans, 2000)."], "this_stack": {"electron_barrier_ev": null, "hole_barrier_ev": null, "r2scan_gap_at_one_k_point_ev": 0.075}, "mean_of_all_stacks": {"electron_barrier_ev": null, "hole_barrier_ev": null, "percent_with_a_gap": 40.0}, "partly_crystallised": false, "strongest_bragg_peak_of_the_cations": 0.22, "mean_atom_of_the_channel_faces": {"bonds_to_insulator_anions": 2.25, "bonds_to_insulator_cations": 0.0, "bonds_along_the_face": 0.0, "share_with_under_four_bonds": 0.0}, "largest_force_left_ev_angstrom": 1.979, "quench_ps": 15.0, "structure_from_learned_potential": {"lattice_angstrom": [[10.88, 0.0, 0.0], [0.0, 10.88, 0.0], [0.0, 0.0, 30.933]], "sites_fractional": [["Si", 0.996, 0.9821, 0.4503], ["Si", 0.2798, 0.2711, 0.4459], ["Si", 0.9838, 0.4882, 0.4484], ["Si", 0.288, 0.7766, 0.439], ["Si", 0.49, 0.9903, 0.4288], ["Si", 0.7832, 0.2675, 0.4443], ["Si", 0.4874, 0.4789, 0.4435], ["Si", 0.7794, 0.7787, 0.4482], ["Si", 0.1304, 0.38, 0.4023], ["Si", 0.372, 0.1352, 0.3934], ["Si", 0.1303, 0.8724, 0.3955], ["Si", 0.384, 0.622, 0.3964], ["Si", 0.6308, 0.3706, 0.3995], ["Si", 0.8847, 0.122, 0.3964], ["Si", 0.6404, 0.8731, 0.3952], ["Si", 0.8787, 0.63, 0.4013], ["Si", 0.0072, 0.254, 0.3543], ["Si", 0.2484, 0.0031, 0.3517], ["Si", 0.0003, 0.7484, 0.3531], ["Si", 0.2505, 0.5014, 0.3538], ["Si", 0.5054, 0.2541, 0.3518], ["Si", 0.7559, 0.0043, 0.3515], ["Si", 0.5067, 0.7497, 0.3523], ["Si", 0.7518, 0.5033, 0.3551], ["Si", 0.125, 0.125, 0.3077], ["Si", 0.375, 0.375, 0.3077], ["Si", 0.125, 0.625, 0.3077], ["Si", 0.375, 0.875, 0.3077], ["Si", 0.625, 0.125, 0.3077], ["Si", 0.875, 0.375, 0.3077], ["Si", 0.625, 0.625, 0.3077], ["Si", 0.875, 0.875, 0.3077], ["Si", 0.0, 0.0, 0.2638], ["Si", 0.25, 0.25, 0.2638], ["Si", 0.0, 0.5, 0.2638], ["Si", 0.25, 0.75, 0.2638], ["Si", 0.5, 0.0, 0.2638], ["Si", 0.75, 0.25, 0.2638], ["Si", 0.5, 0.5, 0.2638], ["Si", 0.75, 0.75, 0.2638], ["Si", 0.125, 0.375, 0.2198], ["Si", 0.375, 0.125, 0.2198], ["Si", 0.125, 0.875, 0.2198], ["Si", 0.375, 0.625, 0.2198], ["Si", 0.625, 0.375, 0.2198], ["Si", 0.875, 0.125, 0.2198], ["Si", 0.625, 0.875, 0.2198], ["Si", 0.875, 0.625, 0.2198], ["Si", 0.0, 0.25, 0.1759], ["Si", 0.25, 0.0, 0.1759], ["Si", 0.0, 0.75, 0.1759], ["Si", 0.25, 0.5, 0.1759], ["Si", 0.5, 0.25, 0.1759], ["Si", 0.75, 0.0, 0.1759], ["Si", 0.5, 0.75, 0.1759], ["Si", 0.75, 0.5, 0.1759], ["Si", 0.125, 0.125, 0.1319], ["Si", 0.375, 0.375, 0.1319], ["Si", 0.125, 0.625, 0.1319], ["Si", 0.375, 0.875, 0.1319], ["Si", 0.625, 0.125, 0.1319], ["Si", 0.875, 0.375, 0.1319], ["Si", 0.625, 0.625, 0.1319], ["Si", 0.875, 0.875, 0.1319], ["Si", 0.0081, 0.989, 0.0907], ["Si", 0.2442, 0.2538, 0.0868], ["Si", 0.9998, 0.4996, 0.0877], ["Si", 0.2604, 0.7376, 0.0863], ["Si", 0.4838, 0.0138, 0.0885], ["Si", 0.7558, 0.25, 0.0858], ["Si", 0.5054, 0.4978, 0.0823], ["Si", 0.7416, 0.7577, 0.0877], ["Si", 0.1323, 0.3869, 0.0418], ["Si", 0.3484, 0.1224, 0.0395], ["Si", 0.1195, 0.8529, 0.0468], ["Si", 0.3885, 0.6285, 0.0335], ["Si", 0.6288, 0.3628, 0.0373], ["Si", 0.8884, 0.1124, 0.0476], ["Si", 0.61, 0.8918, 0.0474], ["Si", 0.8914, 0.6472, 0.05], ["Si", 0.0498, 0.2689, 0.9859], ["Si", 0.2343, 0.9629, 0.9961], ["Si", 0.0183, 0.7193, 0.9961], ["Si", 0.2366, 0.5183, 0.9921], ["Si", 0.4935, 0.2199, 0.9945], ["Si", 0.7594, 0.9926, 0.0074], ["Si", 0.4813, 0.8031, 0.9946], ["Si", 0.7068, 0.4804, 0.9761], ["O", 0.6312, 0.3734, 0.834], ["Hf", 0.8623, 0.1263, 0.5338], ["O", 0.3933, 0.3822, 0.7924], ["O", 0.3186, 0.8622, 0.6133], ["O", 0.0894, 0.1403, 0.6535], ["O", 0.2145, 0.4537, 0.551], ["Hf", 0.3405, 0.4975, 0.5941], ["Sn", 0.2163, 0.9972, 0.6471], ["O", 0.9411, 0.1015, 0.8952], ["O", 0.8293, 0.8665, 0.9887], ["O", 0.2337, 0.6783, 0.7883], ["O", 0.943, 0.2863, 0.6876], ["O", 0.8805, 0.3799, 0.4512], ["O", 0.999, 0.9867, 0.5534], ["Sn", 0.4787, 0.0038, 0.8206], ["O", 0.6588, 0.1753, 0.8937], ["Hf", 0.2516, 0.8444, 0.7476], ["O", 0.8672, 0.3798, 0.8736], ["O", 0.5529, 0.0915, 0.976], ["O", 0.1599, 0.1846, 0.8606], ["O", 0.1861, 0.5845, 0.6203], ["Hf", 0.641, 0.5556, 0.8411], ["Sn", 0.9921, 0.8386, 0.588], ["O", 0.7181, 0.0059, 0.5486], ["O", 0.686, 0.3811, 0.9367], ["O", 0.4751, 0.2066, 0.7252], ["O", 0.8297, 0.1684, 0.6008], ["O", 0.9048, 0.4877, 0.753], ["O", 0.2272, 0.1046, 0.5851], ["O", 0.2823, 0.7215, 0.698], ["O", 0.9543, 0.4471, 0.6028], ["O", 0.215, 0.4165, 0.8474], ["O", 0.1266, 0.621, 0.9872], ["O", 0.0595, 0.1625, 0.7855], ["Hf", 0.0449, 0.052, 0.8378], ["O", 0.7381, 0.6708, 0.7988], ["Hf", 0.9818, 0.2598, 0.6159], ["O", 0.901, 0.0291, 0.7192], ["O", 0.0464, 0.7714, 0.7312], ["O", 0.1589, 0.9191, 0.8078], ["Sn", 0.1571, 0.0735, 0.5232], ["O", 0.4881, 0.5106, 0.8781], ["Sn", 0.8227, 0.5756, 0.6212], ["O", 0.7828, 0.0666, 0.9589], ["O", 0.4615, 0.6077, 0.6378], ["O", 0.5227, 0.0983, 0.5828], ["O", 0.4084, 0.6297, 0.5546], ["O", 0.3837, 0.3758, 0.4567], ["Sn", 0.332, 0.2887, 0.6932], ["O", 0.8857, 0.8815, 0.461], ["O", 0.5533, 0.6998, 0.7096], ["O", 0.9188, 0.6772, 0.5781], ["O", 0.3949, 0.8819, 0.4433], ["O", 0.876, 0.9871, 0.8141], ["Sn", 0.3408, 0.5561, 0.8305], ["O", 0.7516, 0.2272, 0.7535], ["O", 0.9858, 0.1483, 0.0077], ["Hf", 0.5589, 0.2958, 0.7781], ["Hf", 0.2457, 0.2577, 0.8047], ["Hf", 0.9557, 0.9488, 0.9355], ["O", 0.2507, 0.4601, 0.9442], ["O", 0.4247, 0.8617, 0.783], ["Hf", 0.598, 0.7775, 0.767], ["O", 0.5785, 0.8313, 0.9521], ["O", 0.5501, 0.0586, 0.471], ["Sn", 0.9221, 0.8585, 0.6885], ["Sn", 0.6174, 0.0083, 0.922], ["O", 0.0095, 0.8802, 0.875], ["Sn", 0.5172, 0.046, 0.6919], ["Hf", 0.5552, 0.5282, 0.6882], ["Sn", 0.3154, 0.7922, 0.5448], ["O", 0.9419, 0.3302, 0.9555], ["O", 0.7433, 0.6652, 0.8826], ["Hf", 0.8167, 0.8193, 0.8431], ["O", 0.6069, 0.1257, 0.8027], ["Sn", 0.4298, 0.7804, 0.6583], ["O", 0.1349, 0.7461, 0.5571], ["Hf", 0.699, 0.024, 0.6158], ["Sn", 0.9066, 0.6652, 0.7567], ["Sn", 0.825, 0.242, 0.9122], ["Sn", 0.9684, 0.5016, 0.9085], ["Sn", 0.7455, 0.7277, 0.9459], ["O", 0.8361, 0.5537, 0.9605], ["O", 0.6552, 0.1335, 0.664], ["O", 0.3498, 0.1153, 0.7983], ["O", 0.3327, 0.9714, 0.5269], ["O", 0.755, 0.2189, 0.4929], ["O", 0.7195, 0.7301, 0.4924], ["O", 0.3862, 0.2576, 0.8719], ["O", 0.2709, 0.721, 0.4863], ["O", 0.8409, 0.9051, 0.6295], ["O", 0.1689, 0.9955, 0.7145], ["O", 0.9623, 0.709, 0.8188], ["Hf", 0.5358, 0.3316, 0.8954], ["O", 0.5072, 0.6332, 0.8053], ["O", 0.6172, 0.9584, 0.7373], ["O", 0.798, 0.8109, 0.7393], ["O", 0.1314, 0.9513, 0.4727], ["O", 0.1993, 0.2673, 0.7353], ["O", 0.3569, 0.8826, 0.9821], ["O", 0.275, 0.3357, 0.634], ["O", 0.4488, 0.3022, 0.9536], ["O", 0.366, 0.1235, 0.6563], ["O", 0.0741, 0.8719, 0.6451], ["O", 0.5685, 0.907, 0.6453], ["Sn", 0.592, 0.6522, 0.5319], ["O", 0.7276, 0.466, 0.6649], ["O", 0.8925, 0.6713, 0.6723], ["Sn", 0.0508, 0.1478, 0.7195], ["O", 0.5558, 0.5347, 0.4849], ["Sn", 0.2365, 0.3121, 0.9046], ["O", 0.1595, 0.2245, 0.9542], ["O", 0.0172, 0.5351, 0.4965], ["O", 0.9697, 0.7549, 0.947], ["O", 0.457, 0.3598, 0.5784], ["O", 0.4811, 0.9717, 0.8824], ["Sn", 0.8058, 0.3727, 0.718], ["Hf", 0.7582, 0.0445, 0.7672], ["Hf", 0.0746, 0.5587, 0.5584], ["O", 0.6756, 0.5877, 0.5835], ["O", 0.6245, 0.6068, 0.9749], ["O", 0.635, 0.4336, 0.7411], ["O", 0.5155, 0.8215, 0.5408], ["O", 0.1282, 0.9707, 0.9583], ["O", 0.0198, 0.2221, 0.555], ["O", 0.7735, 0.8897, 0.904], ["O", 0.6597, 0.8921, 0.8169], ["Sn", 0.1551, 0.5806, 0.686], ["O", 0.4004, 0.4522, 0.7024], ["O", 0.9754, 0.105, 0.4814], ["Sn", 0.1339, 0.7576, 0.839], ["Sn", 0.5286, 0.9988, 0.5293], ["Sn", 0.376, 0.2089, 0.5946], ["O", 0.2421, 0.2077, 0.4911], ["O", 0.3817, 0.9204, 0.7005], ["O", 0.2544, 0.6703, 0.8743]]}, "structure_after_r2scan": {"lattice_angstrom": [[10.88, 0.0, 0.0], [0.0, 10.88, 0.0], [0.0, 0.0, 30.933]], "sites_fractional": [["Si", 0.965, 0.0031, 0.4503], ["Si", 0.2796, 0.2714, 0.4439], ["Si", 0.9822, 0.4877, 0.4465], ["Si", 0.3004, 0.7651, 0.4397], ["Si", 0.4898, 0.9879, 0.4313], ["Si", 0.7819, 0.268, 0.4444], ["Si", 0.4896, 0.4758, 0.4442], ["Si", 0.7671, 0.7831, 0.4474], ["Si", 0.13, 0.3812, 0.4022], ["Si", 0.3744, 0.1329, 0.3946], ["Si", 0.1478, 0.8711, 0.4026], ["Si", 0.3903, 0.616, 0.3959], ["Si", 0.632, 0.3703, 0.3999], ["Si", 0.8802, 0.1251, 0.3949], ["Si", 0.6357, 0.8753, 0.3948], ["Si", 0.8755, 0.6339, 0.4033], ["Si", 0.0084, 0.2554, 0.3539], ["Si", 0.2487, 0.0035, 0.353], ["Si", 0.0013, 0.756, 0.3569], ["Si", 0.251, 0.5007, 0.3535], ["Si", 0.5055, 0.2532, 0.3522], ["Si", 0.7536, 0.0027, 0.3509], ["Si", 0.5063, 0.7496, 0.3518], ["Si", 0.7529, 0.5046, 0.3552], ["Si", 0.125, 0.125, 0.3077], ["Si", 0.375, 0.375, 0.3077], ["Si", 0.125, 0.625, 0.3077], ["Si", 0.375, 0.875, 0.3077], ["Si", 0.625, 0.125, 0.3077], ["Si", 0.875, 0.375, 0.3077], ["Si", 0.625, 0.625, 0.3077], ["Si", 0.875, 0.875, 0.3077], ["Si", 0.0, 0.0, 0.2638], ["Si", 0.25, 0.25, 0.2638], ["Si", 0.0, 0.5, 0.2638], ["Si", 0.25, 0.75, 0.2638], ["Si", 0.5, 0.0, 0.2638], ["Si", 0.75, 0.25, 0.2638], ["Si", 0.5, 0.5, 0.2638], ["Si", 0.75, 0.75, 0.2638], ["Si", 0.125, 0.375, 0.2198], ["Si", 0.375, 0.125, 0.2198], ["Si", 0.125, 0.875, 0.2198], ["Si", 0.375, 0.625, 0.2198], ["Si", 0.625, 0.375, 0.2198], ["Si", 0.875, 0.125, 0.2198], ["Si", 0.625, 0.875, 0.2198], ["Si", 0.875, 0.625, 0.2198], ["Si", 0.0, 0.25, 0.1759], ["Si", 0.25, 0.0, 0.1759], ["Si", 0.0, 0.75, 0.1759], ["Si", 0.25, 0.5, 0.1759], ["Si", 0.5, 0.25, 0.1759], ["Si", 0.75, 0.0, 0.1759], ["Si", 0.5, 0.75, 0.1759], ["Si", 0.75, 0.5, 0.1759], ["Si", 0.125, 0.125, 0.1319], ["Si", 0.375, 0.375, 0.1319], ["Si", 0.125, 0.625, 0.1319], ["Si", 0.375, 0.875, 0.1319], ["Si", 0.625, 0.125, 0.1319], ["Si", 0.875, 0.375, 0.1319], ["Si", 0.625, 0.625, 0.1319], ["Si", 0.875, 0.875, 0.1319], ["Si", 0.0028, 0.9918, 0.0892], ["Si", 0.2464, 0.2529, 0.0865], ["Si", 0.9958, 0.5027, 0.0873], ["Si", 0.256, 0.7411, 0.0861], ["Si", 0.4845, 0.0098, 0.0892], ["Si", 0.7551, 0.2535, 0.0865], ["Si", 0.5015, 0.5008, 0.0825], ["Si", 0.7475, 0.7489, 0.0872], ["Si", 0.1307, 0.3882, 0.0433], ["Si", 0.3492, 0.1169, 0.04], ["Si", 0.1139, 0.8533, 0.0454], ["Si", 0.3828, 0.6324, 0.0331], ["Si", 0.6285, 0.3667, 0.0386], ["Si", 0.8807, 0.1169, 0.0465], ["Si", 0.6114, 0.8835, 0.0503], ["Si", 0.8568, 0.6073, 0.0422], ["Si", 0.0512, 0.2702, 0.9872], ["Si", 0.2332, 0.9621, 0.9972], ["Si", 0.0057, 0.7119, 0.9999], ["Si", 0.2296, 0.5221, 0.993], ["Si", 0.5041, 0.2148, 0.0007], ["Si", 0.7308, 0.0139, 0.0081], ["Si", 0.4812, 0.8064, 0.9953], ["Si", 0.7228, 0.4914, 0.9814], ["O", 0.6249, 0.385, 0.8336], ["Hf", 0.8648, 0.1455, 0.5387], ["O", 0.3869, 0.393, 0.791], ["O", 0.3138, 0.8735, 0.6174], ["O", 0.0892, 0.1262, 0.6584], ["O", 0.2106, 0.464, 0.5588], ["Hf", 0.3283, 0.5182, 0.6042], ["Sn", 0.2168, 0.9894, 0.6582], ["O", 0.9458, 0.1089, 0.8949], ["O", 0.8048, 0.8931, 0.9847], ["O", 0.2282, 0.6859, 0.7929], ["O", 0.9458, 0.2901, 0.6883], ["O", 0.8817, 0.3774, 0.4519], ["O", 0.0015, 0.9895, 0.5542], ["Sn", 0.4753, 0.0159, 0.8227], ["O", 0.6524, 0.1802, 0.8935], ["Hf", 0.2514, 0.8528, 0.7553], ["O", 0.8645, 0.3726, 0.8743], ["O", 0.5901, 0.087, 0.9844], ["O", 0.159, 0.1942, 0.8604], ["O", 0.1889, 0.6065, 0.6313], ["Hf", 0.6331, 0.566, 0.8448], ["Sn", 0.9986, 0.8437, 0.5914], ["O", 0.7087, 0.026, 0.5564], ["O", 0.6874, 0.384, 0.9418], ["O", 0.4619, 0.2239, 0.724], ["O", 0.8572, 0.162, 0.6076], ["O", 0.8898, 0.4876, 0.753], ["O", 0.19, 0.1383, 0.5809], ["O", 0.2887, 0.7352, 0.705], ["O", 0.9597, 0.4575, 0.6056], ["O", 0.2131, 0.4254, 0.8477], ["O", 0.1124, 0.6154, 0.9831], ["O", 0.0527, 0.1707, 0.7873], ["Hf", 0.0398, 0.0595, 0.8399], ["O", 0.7295, 0.6731, 0.7993], ["Hf", 0.0254, 0.2701, 0.6159], ["O", 0.893, 0.0312, 0.7198], ["O", 0.0372, 0.7636, 0.7334], ["O", 0.1577, 0.922, 0.8131], ["Sn", 0.1546, 0.0698, 0.5194], ["O", 0.4831, 0.5179, 0.8805], ["Sn", 0.822, 0.5801, 0.6217], ["O", 0.7958, 0.0911, 0.9557], ["O", 0.4675, 0.6332, 0.6375], ["O", 0.4928, 0.1277, 0.5762], ["O", 0.4023, 0.6284, 0.5571], ["O", 0.3837, 0.3743, 0.4571], ["Sn", 0.3146, 0.2973, 0.6901], ["O", 0.8683, 0.8929, 0.4608], ["O", 0.5518, 0.7015, 0.7113], ["O", 0.9174, 0.6858, 0.5796], ["O", 0.4003, 0.8762, 0.448], ["O", 0.8732, 0.9965, 0.814], ["Sn", 0.3372, 0.5649, 0.8343], ["O", 0.7448, 0.2333, 0.7529], ["O", 0.9813, 0.1474, 0.0058], ["Hf", 0.5527, 0.3079, 0.7785], ["Hf", 0.2403, 0.2672, 0.805], ["Hf", 0.9512, 0.9634, 0.9397], ["O", 0.2666, 0.4616, 0.9463], ["O", 0.4226, 0.8732, 0.7848], ["Hf", 0.5945, 0.7837, 0.768], ["O", 0.575, 0.8361, 0.9509], ["O", 0.5479, 0.0556, 0.4739], ["Sn", 0.918, 0.8561, 0.6916], ["Sn", 0.6193, 0.0118, 0.9222], ["O", 0.0003, 0.8831, 0.8766], ["Sn", 0.5138, 0.067, 0.6911], ["Hf", 0.5503, 0.5321, 0.685], ["Sn", 0.3109, 0.7899, 0.5452], ["O", 0.9479, 0.3387, 0.9561], ["O", 0.7316, 0.6855, 0.8828], ["Hf", 0.814, 0.8309, 0.8443], ["O", 0.5993, 0.1358, 0.8017], ["Sn", 0.4334, 0.7987, 0.6614], ["O", 0.1338, 0.7443, 0.5597], ["Hf", 0.7224, 0.041, 0.6214], ["Sn", 0.8946, 0.6638, 0.7594], ["Sn", 0.8215, 0.2447, 0.9166], ["Sn", 0.9697, 0.4965, 0.907], ["Sn", 0.7478, 0.7374, 0.9474], ["O", 0.8352, 0.5596, 0.9494], ["O", 0.6545, 0.1547, 0.6655], ["O", 0.3446, 0.1236, 0.7997], ["O", 0.3087, 0.9681, 0.528], ["O", 0.7563, 0.2162, 0.4931], ["O", 0.7027, 0.7422, 0.4924], ["O", 0.3855, 0.2709, 0.8742], ["O", 0.2664, 0.7177, 0.4873], ["O", 0.8432, 0.9042, 0.6327], ["O", 0.1578, 0.9926, 0.723], ["O", 0.9554, 0.7125, 0.8203], ["Hf", 0.5374, 0.3352, 0.8999], ["O", 0.5004, 0.6452, 0.8084], ["O", 0.6103, 0.9671, 0.7361], ["O", 0.7913, 0.8159, 0.7421], ["O", 0.1106, 0.9515, 0.4562], ["O", 0.194, 0.2705, 0.7362], ["O", 0.3588, 0.8882, 0.9808], ["O", 0.2102, 0.3358, 0.6363], ["O", 0.4602, 0.2752, 0.9552], ["O", 0.3539, 0.1376, 0.6542], ["O", 0.0733, 0.8661, 0.6503], ["O", 0.5663, 0.9283, 0.6464], ["Sn", 0.5848, 0.6558, 0.5327], ["O", 0.7218, 0.4675, 0.6631], ["O", 0.8761, 0.6741, 0.6749], ["Sn", 0.0422, 0.1508, 0.7221], ["O", 0.5504, 0.5323, 0.4875], ["Sn", 0.2332, 0.3192, 0.9057], ["O", 0.1615, 0.2282, 0.9549], ["O", 0.0158, 0.5351, 0.4953], ["O", 0.9529, 0.7678, 0.9521], ["O", 0.4387, 0.3693, 0.6081], ["O", 0.4766, 0.9842, 0.8842], ["Sn", 0.7993, 0.3724, 0.7149], ["Hf", 0.7503, 0.0498, 0.7677], ["Hf", 0.0625, 0.5591, 0.5562], ["O", 0.6766, 0.5917, 0.5828], ["O", 0.6336, 0.6154, 0.9764], ["O", 0.6222, 0.4385, 0.7379], ["O", 0.5055, 0.8273, 0.5441], ["O", 0.1296, 0.9755, 0.9582], ["O", 0.9958, 0.2644, 0.5535], ["O", 0.7699, 0.9072, 0.9024], ["O", 0.6569, 0.9042, 0.816], ["Sn", 0.1598, 0.593, 0.6959], ["O", 0.3813, 0.4651, 0.6899], ["O", 0.9826, 0.1096, 0.488], ["Sn", 0.1241, 0.7613, 0.8444], ["Sn", 0.5293, 0.0048, 0.5331], ["Sn", 0.3472, 0.2219, 0.5928], ["O", 0.2379, 0.2072, 0.4892], ["O", 0.3733, 0.9422, 0.7014], ["O", 0.2512, 0.6782, 0.8777]]}, "definitions": "The barrier for holes is the channel's valence edge less the insulator's, and that for electrons is the insulator's conduction edge less the channel's. By our own rule, the glass's valence edge passes over one filled level for every 20 anions, which in oxides usually puts it 0.2 to 0.7 eV under the highest, and with nitrogen can put it further. Its conduction edge passes over up to as many empty levels that are spread over fewer than ten atoms.", "notes_on_the_results": {"why_null": "Most of this design's stacks have no gap, so charge can cross their interfaces and pin the line-up. The mean barriers are left null, as are those of each stack with no gap."}, "run_times": ["r²SCAN and HSE06 on the channel's crystal in our DFT code (8 atoms): 26 s on 16 vCPUs (Intel Xeon).", "melt, quench and vibrations of the glass with PET-MAD, 6 runs (105 atoms): 1,326 to 1,436 s each on 4 vCPUs (Intel Xeon).", "r²SCAN relaxation of the glass in our DFT code, 6 runs (105 atoms): 171 to 917 s each on 16 vCPUs (AMD EPYC, Intel Xeon).", "levels of the glass in our DFT code, once with HSE06 and twice with dielectric-dependent PBE0, 6 runs (105 atoms): 366 to 795 s each on 16 vCPUs (AMD EPYC, Intel Xeon).", "melt and quench of the insulator on the channel with PET-MAD, 10 runs (224 atoms): 489 to 1,281 s each on 16 vCPUs (AMD EPYC, Intel Xeon).", "r²SCAN relaxation of the stack in our DFT code, 10 runs (224 atoms): 305 to 777 s each on 16 vCPUs (AMD EPYC, Intel Xeon)."]}